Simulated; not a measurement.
{"fragment": "Cu(cod)", "formula": "CuC8H12", "abbreviations": {"cod": "1,5-cyclooctadiene, C8H12"}, "face": "θ-CuAl₂(001)", "about": "Part of a network of reactions for the thermal atomic layer deposition of CuAl2 on itself. The slab was cut from the crystal at rev-vdW-DF2's lattice (a = 6.044, c = 4.870 Å), and is 7.1 Å thick, with its lowest 55% of atoms held and Al outermost. In rev-vdW-DF2 it had the lowest surface energy of 29 endings of 9 low-index faces that aren't polar, each in its smallest cell, at chemical potentials midway between those of the film's equilibria with its two neighbouring solids. In rev-vdW-DF2's tests of this slab with Cl, CO and an adatom, a finer k-mesh than the energies' moved an energy of adsorption by up to 0.07 eV (5.8%), a wider cell (where the site was the same) by 0.02 eV (1.8%), and more held layers by 0.10 eV (8.0%), where the percentages are of those energies' mean size. The film is taken to be this form of the crystal, though it may grow in another, or be amorphous.", "method": "Plane-wave PAW DFT. rev-vdW-DF2 made the structures and vibrations, from starts that learned potentials proposed, and r²SCAN+rVV10, optB88-vdW and RPBE are single points on those structures. optB88-vdW is close kin to rev-vdW-DF2, so their agreement shows little, and RPBE has no dispersion, so it binds large fragments too weakly. A star marks what is adsorbed. Each fragment is alone in its cell on a clean face, where a film that grows is crowded and rough. Energies are electronic, with no zero-point energy unless they say so. The slab is Al64Cu24, with its lowest 48 atoms held, in a cell of 1.46 nm² by 25 Å, with a dipole correction. Its k-mesh is 3×3 for structures and 3×3 for energies, which are extrapolated from a Gaussian smearing of 0.2 eV. Each energy had a search for lower electronic states. rev-vdW-DF2's also tested for a magnet, and the other methods have spin only where it found one. Free molecules and solids were relaxed in rev-vdW-DF2 too, in cells and meshes of their own, and each method has one cutoff for them and the slab. Atoms count as bonded within 1.22 times the sum of their covalent radii plus 0.1 Å, and hollows of different stacking aren't told apart. Wavenumbers are with the slab held still, so by the reduced mass the stretch of a bond to one of its atoms is too low, by up to about half where that atom is much the lighter.", "search": "The learned potential PET-MAD relaxed 112 starts, which were made by docking it at random sites. It then tried 96 changes to the lowest. Another learned potential relaxed 144 more starts. DFT relaxed 4 of the proposed structures.", "known_errors": ["Against 9 binding energies of H, O and small molecules on Ru, Rh and Ir, derived from measurements, the mean absolute error was 0.33 eV (29% of the mean size) in rev-vdW-DF2, 0.49 (43%) in r²SCAN+rVV10, 0.33 (29%) in optB88-vdW and 0.29 (25%) in RPBE. In rev-vdW-DF2, all of them were too strong. RPBE's error is mostly that of NH₃ and two alkanes, which it binds too weakly or not at all. In rev-vdW-DF2, 7 differences between them of over 0.2 eV (0.61 on average) were 25% off, and 100% had the right sign. So rev-vdW-DF2 missed our pass mark (0.2 eV and 25%, with differences under 50% off and 85% right in sign). Trends between faces are barely tested. No measured case had a halogen, a precursor or a large ligand, or was on Mo or a compound.", "In all 26 whole reactions that were checked against tabulated enthalpies (of metal halides, carbonyls and RuO₄), all four methods put the way from the gaseous precursor to the film too far uphill, by a mean 1.6 to 1.9 eV a molecule (47% to 57% of the mean size). Their spread doesn't show this error, and how it's shared among the steps is unknown.", "A random 75 early fragments were searched again, about three times as hard and from another seed. In rev-vdW-DF2 that found a state over 0.1 eV lower (3% of a mean formation energy) in 6 of them, by at most 0.8 eV. The larger ones among them had had about 50 to 65 starts on PET-MAD, where later ones have 112."], "first_starts_that_became_something_else_on_PET-MAD": {"Cu([CH]1[CH2][CH2][CH]2[CH][CH2][CH2][CH]12)*": 7}, "formation_energy_eV": {"reaction": "Cu(solid) + 8 CH4(g) → Cu(cod)* + 10 H2(g)", "rev-vdW-DF2": 7.16, "r²SCAN+rVV10": 7.97, "optB88-vdW": 7.07, "RPBE": 9.48, "range": "2.41 eV, 30% of their mean size (0.90 eV without RPBE)", "signs": "agree"}, "in_rev-vdW-DF2": {"bonded": "Cu to 4 Al and 1 Cu; C to 1 Al (×2)", "bonds_to_the_slab_Å": {"Cu1–Cu(s)": [2.36], "Cu1–Al(s)": [2.56, 2.59, 2.6, 2.63], "C2–Al(s)": [2.05], "C4–Al(s)": [2.04]}, "own_bonds_Å": {"C2–C4": 1.54, "C4–C6": 1.53, "C6–C9": 1.54, "Cu1–C12": 2.15, "C9–C12": 1.52, "Cu1–C14": 2.12, "C12–C14": 1.39, "C14–C16": 1.5, "C2–C19": 1.55, "C16–C19": 1.54}, "bader_charge_e": -1.86, "bader_charges_e": {"Cu1": -0.45, "C2": -0.59, "C4": -0.58, "C6": 0.04, "C9": 0.05, "C12": -0.11, "C14": -0.12, "C16": 0.04, "C19": 0.04}, "work_function_eV": {"clean": 4.06, "with_it": 3.6}, "d_band_centre_of_the_bonded_atoms_when_clean_eV": -3.8, "largest_move_of_a_slab_atom_Å": 0.59, "poses_and_their_eV_above_it_on_the_structures_mesh": [["Cu to 4 Al and 1 Cu; C to 1 Al (×2)", 0.0], ["Cu to 4 Al and 1 Cu; C to 1 Al (×2)", 0.18], ["Cu to 4 Al and 1 Cu; C to 1 Al (×2)", 0.28], ["Cu to 3 Al; C to 1 Al (×2)", 0.29]], "structure_Å": "Cu1 0.00 0.00 1.32; C2 -0.90 -3.03 1.92; H3 -1.47 -3.93 1.56; C4 0.53 -3.57 2.10; H5 0.45 -4.46 2.77; C6 1.62 -2.66 2.69; H7 2.14 -2.09 1.89; H8 2.41 -3.32 3.10; C9 1.26 -1.63 3.78; H10 0.68 -2.11 4.58; H11 2.21 -1.32 4.24; C12 0.56 -0.34 3.36; H13 1.18 0.56 3.45; C14 -0.81 -0.13 3.27; H15 -1.14 0.91 3.32; C16 -1.91 -1.14 3.49; H17 -2.77 -0.82 2.89; H18 -2.24 -1.03 4.54; C19 -1.64 -2.63 3.22; H20 -2.64 -3.11 3.21; H21 -1.11 -3.08 4.08; Cu(s) -0.11 -0.09 -1.04; Al(s) 0.88 2.06 0.07; Al(s) 2.06 -0.86 -0.01; Al(s) -2.16 0.89 0.10; Al(s) -1.30 -1.95 0.23; Al(s) 1.16 -4.33 0.31"}, "run_times": ["a search for a fragment's poses with the learned potential PET-MAD (109 atoms): 721 s on 16 vCPUs (AMD EPYC).", "relaxations with a learned potential, and not DFT (109 atoms): 28 s on one shared H100.", "rev-vdW-DF2 relaxation of a slab, 4 runs (109 atoms): 154 to 644 s each on 32 vCPUs (AMD EPYC, Intel Xeon).", "rev-vdW-DF2 relaxation of a slab (88 atoms): 45 s on 16 vCPUs (AMD EPYC).", "rev-vdW-DF2 single point on a slab, with a search for lower electronic states, 3 runs (88 to 109 atoms): 29 to 532 s each on 16 vCPUs (AMD EPYC).", "r²SCAN+rVV10 single point on a slab, with a search for lower electronic states, 2 runs (88 to 109 atoms): 112 to 649 s each on 16 vCPUs (AMD EPYC, Intel Xeon).", "optB88-vdW single point on a slab, with a search for lower electronic states, 2 runs (88 to 109 atoms): 32 to 131 s each on 16 vCPUs (AMD EPYC, Intel Xeon).", "RPBE single point on a slab, with a search for lower electronic states, 2 runs (88 to 109 atoms): 34 to 123 s each on 16 vCPUs (AMD EPYC, Intel Xeon).", "rev-vdW-DF2 force constants of an adsorbate by finite differences in the DFT code, 4 runs (109 atoms): 738 to 1,430 s each on 16 vCPUs (AMD EPYC, Intel Xeon)."]}